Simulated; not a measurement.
{"material": "amorphous Nb₀.₉Sr₀.₁O₂.₃₅ on GaN", "family": "amorphous insulators on GaN and silicon carbide", "design": {"channel": "GaN", "host": "Nb", "guest": "Sr", "share": 0.1, "nitrogen": 0}, "what": "one periodic stack of amorphous Nb₀.₉Sr₀.₁O₂.₃₅ and GaN(0001), with two interfaces", "formula": "Ga120Nb28Sr3H18N120O82", "method": "Quenched from the melt with the learned potential PET-MAD, and partly relaxed in r²SCAN with the channel's inner planes held. The barriers use this stack's line-up, HSE06 edges for the channel, and dielectric-dependent PBE0 edges for the vibrating glass. The channel is two mirrored halves, whose backs are capped with hydrogen and face each other across a gap.", "check_against_measurements": {"summary": "Barriers for holes were compared with 18 photoemission values from three groups, mostly of simple oxides on GaN. A change of insulator within one group's values was 0.63 eV off, against 1.03 eV for predicting no change, but among the metal oxides alone it was hardly better than predicting no change. Barriers for electrons failed the same check (1.6 eV off, no better than no change), and oxynitrides, the interface's own dipole and the other properties are unchecked.", "properties": {"barrier for holes": {"bar": "missed, with an error in a change of 0.63 eV, where 0.5 was allowed and predicting no change gives 1.03", "least_change_taken_as_resolved": "0.65 eV"}}, "failed": {"barrier for electrons": "an error in a change of 1.63 eV, against a bar of 0.50 and 1.60 for predicting no change"}}, "known_limit": "Against 12 measured cases on GaN and SiC, ten of this method's conduction edges were within about 0.8 eV, as often high as low. MgO's was about 3 eV too low, and that of an oxide of Al and Ti 1.5 eV too high. So a change in the barrier for electrons between insulators was no better than predicting none.", "caveats": ["By our own rule, a cell is partly crystallised if its cations' strongest Bragg peak is over half a perfect crystal's. Glassy ones have 0.15 to 0.4 of it, and some lie between.", "The hybrid's gaps of these glasses can miss those of real films by about 2 eV either way. Silica's is 9.9 eV against a measured 8.9 (Afanas'ev and Stesmans, 2000), and MgO's barriers on GaN are 2.3 eV for holes and 0.1 for electrons, against a measured 1.2 and 2.8 (Supardan and colleagues, 2019)."], "quench_ps": 13.8, "partly_crystallised": false, "strongest_bragg_peak_of_the_cations": 0.289, "barriers_ev": {"electrons": 0.687, "holes": 1.407}, "r2scan_gap_at_one_k_point_ev": 1.869, "largest_force_left_ev_angstrom": 0.352, "structure_from_learned_potential": {"lattice_angstrom": [[9.567, 5.524, 0.0], [-9.567, 5.524, 0.0], [0.0, 0.0, 51.583]], "sites_fractional": [["Ga", 0.9997, 0.5042, 0.5417], ["Ga", 0.1691, 0.8342, 0.5429], ["Ga", 0.9999, 0.0013, 0.5445], ["Ga", 0.1681, 0.3385, 0.5448], ["Ga", 0.3358, 0.6696, 0.5426], ["Ga", 0.3368, 0.1705, 0.5443], ["Ga", 0.4957, 0.5011, 0.5427], ["Ga", 0.6831, 0.828, 0.5444], ["Ga", 0.5033, 0.0054, 0.5436], ["Ga", 0.6667, 0.3403, 0.5427], ["Ga", 0.8264, 0.6816, 0.5431], ["Ga", 0.8306, 0.1726, 0.545], ["N", 0.1695, 0.6691, 0.5301], ["N", 0.335, 0.0026, 0.5319], ["N", 0.1685, 0.1708, 0.5321], ["N", 0.33, 0.5013, 0.5308], ["N", 0.5104, 0.8377, 0.534], ["N", 0.4981, 0.3353, 0.5309], ["N", 0.6564, 0.6592, 0.5282], ["N", 0.8356, 0.0075, 0.5326], ["N", 0.6674, 0.1727, 0.5309], ["N", 0.834, 0.5115, 0.5323], ["N", 0.0042, 0.8379, 0.5315], ["N", 0.9994, 0.3347, 0.5322], ["Ga", 0.1673, 0.6672, 0.4929], ["Ga", 0.3335, 0.0008, 0.4937], ["Ga", 0.1672, 0.1674, 0.4942], ["Ga", 0.3328, 0.4996, 0.4933], ["Ga", 0.5022, 0.834, 0.4944], ["Ga", 0.4994, 0.3335, 0.4934], ["Ga", 0.6652, 0.6656, 0.492], ["Ga", 0.8338, 0.0013, 0.4942], ["Ga", 0.6672, 0.1675, 0.4934], ["Ga", 0.833, 0.5019, 0.4938], ["Ga", 0.0007, 0.8342, 0.4936], ["Ga", 0.0002, 0.3326, 0.4939], ["N", 0.0, 0.5, 0.4812], ["N", 0.1667, 0.8333, 0.4812], ["N", 0.0, 0.0, 0.4812], ["N", 0.1667, 0.3333, 0.4812], ["N", 0.3333, 0.6667, 0.4812], ["N", 0.3333, 0.1667, 0.4812], ["N", 0.5, 0.5, 0.4812], ["N", 0.6667, 0.8333, 0.4812], ["N", 0.5, 0.0, 0.4812], ["N", 0.6667, 0.3333, 0.4812], ["N", 0.8333, 0.6667, 0.4812], ["N", 0.8333, 0.1667, 0.4812], ["Ga", 0.0, 0.5, 0.4432], ["Ga", 0.1667, 0.8333, 0.4432], ["Ga", 0.0, 0.0, 0.4432], ["Ga", 0.1667, 0.3333, 0.4432], ["Ga", 0.3333, 0.6667, 0.4432], ["Ga", 0.3333, 0.1667, 0.4432], ["Ga", 0.5, 0.5, 0.4432], ["Ga", 0.6667, 0.8333, 0.4432], ["Ga", 0.5, 0.0, 0.4432], ["Ga", 0.6667, 0.3333, 0.4432], ["Ga", 0.8333, 0.6667, 0.4432], ["Ga", 0.8333, 0.1667, 0.4432], ["N", 0.1667, 0.6667, 0.4308], ["N", 0.3333, 1.0, 0.4308], ["N", 0.1667, 0.1667, 0.4308], ["N", 0.3333, 0.5, 0.4308], ["N", 0.5, 0.8333, 0.4308], ["N", 0.5, 0.3333, 0.4308], ["N", 0.6667, 0.6667, 0.4308], ["N", 0.8333, 1.0, 0.4308], ["N", 0.6667, 0.1667, 0.4308], ["N", 0.8333, 0.5, 0.4308], ["N", 0.0, 0.8333, 0.4308], ["N", 1.0, 0.3333, 0.4308], ["Ga", 0.1667, 0.6667, 0.3929], ["Ga", 0.3333, 1.0, 0.3929], ["Ga", 0.1667, 0.1667, 0.3929], ["Ga", 0.3333, 0.5, 0.3929], ["Ga", 0.5, 0.8333, 0.3929], ["Ga", 0.5, 0.3333, 0.3929], ["Ga", 0.6667, 0.6667, 0.3929], ["Ga", 0.8333, 1.0, 0.3929], ["Ga", 0.6667, 0.1667, 0.3929], ["Ga", 0.8333, 0.5, 0.3929], ["Ga", 0.0, 0.8333, 0.3929], ["Ga", 1.0, 0.3333, 0.3929], ["N", 0.0, 0.5, 0.3805], ["N", 0.1667, 0.8333, 0.3805], ["N", 0.0, 0.0, 0.3805], ["N", 0.1667, 0.3333, 0.3805], ["N", 0.3333, 0.6667, 0.3805], ["N", 0.3333, 0.1667, 0.3805], ["N", 0.5, 0.5, 0.3805], ["N", 0.6667, 0.8333, 0.3805], ["N", 0.5, 0.0, 0.3805], ["N", 0.6667, 0.3333, 0.3805], ["N", 0.8333, 0.6667, 0.3805], ["N", 0.8333, 0.1667, 0.3805], ["Ga", 0.0, 0.5, 0.3425], ["Ga", 0.1667, 0.8333, 0.3425], ["Ga", 0.0, 0.0, 0.3425], ["Ga", 0.1667, 0.3333, 0.3425], ["Ga", 0.3333, 0.6667, 0.3425], ["Ga", 0.3333, 0.1667, 0.3425], ["Ga", 0.5, 0.5, 0.3425], ["Ga", 0.6667, 0.8333, 0.3425], ["Ga", 0.5, 0.0, 0.3425], ["Ga", 0.6667, 0.3333, 0.3425], ["Ga", 0.8333, 0.6667, 0.3425], ["Ga", 0.8333, 0.1667, 0.3425], ["N", 0.1667, 0.6667, 0.3301], ["N", 0.3333, 1.0, 0.3301], ["N", 0.1667, 0.1667, 0.3301], ["N", 0.3333, 0.5, 0.3301], ["N", 0.5, 0.8333, 0.3301], ["N", 0.5, 0.3333, 0.3301], ["N", 0.6667, 0.6667, 0.3301], ["N", 0.8333, 1.0, 0.3301], ["N", 0.6667, 0.1667, 0.3301], ["N", 0.8333, 0.5, 0.3301], ["N", 0.0, 0.8333, 0.3301], ["N", 1.0, 0.3333, 0.3301], ["H", 0.3333, 1.0, 0.3104], ["H", 0.1667, 0.1667, 0.3104], ["H", 0.3333, 0.5, 0.3104], ["H", 0.5, 0.8333, 0.3104], ["H", 0.6667, 0.6667, 0.3104], ["H", 0.6667, 0.1667, 0.3104], ["H", 0.8333, 0.5, 0.3104], ["H", 0.0, 0.8333, 0.3104], ["H", 1.0, 0.3333, 0.3104], ["Ga", 0.9995, 0.5004, 0.0005], ["Ga", 0.1687, 0.8383, 0.0018], ["Ga", 0.001, 0.003, 0.0001], ["Ga", 0.169, 0.3345, 0.9994], ["Ga", 0.3348, 0.6689, 0.9996], ["Ga", 0.3359, 0.1699, 0.9995], ["Ga", 0.5027, 0.5026, 0.9997], ["Ga", 0.6642, 0.8317, 0.0007], ["Ga", 0.5046, 0.002, 0.9978], ["Ga", 0.6648, 0.3323, 1.0], ["Ga", 0.8344, 0.6694, 0.9998], ["Ga", 0.8365, 0.1714, 0.0006], ["N", 0.1675, 0.6683, 0.013], ["N", 0.3394, 0.0044, 0.0117], ["N", 0.1676, 0.1668, 0.0126], ["N", 0.3352, 0.5024, 0.0116], ["N", 0.4991, 0.8346, 0.0123], ["N", 0.5003, 0.3357, 0.013], ["N", 0.667, 0.6665, 0.013], ["N", 0.8333, 0.0016, 0.0123], ["N", 0.6674, 0.1681, 0.0126], ["N", 0.8322, 0.5006, 0.0118], ["N", 0.0013, 0.837, 0.0129], ["N", 0.0041, 0.3369, 0.0126], ["Ga", 0.1671, 0.6666, 0.0504], ["Ga", 0.3354, 0.0014, 0.0498], ["Ga", 0.167, 0.1666, 0.0501], ["Ga", 0.3338, 0.5004, 0.0498], ["Ga", 0.4996, 0.8338, 0.05], ["Ga", 0.5, 0.3337, 0.0502], ["Ga", 0.6665, 0.6663, 0.0504], ["Ga", 0.8335, 0.0002, 0.0501], ["Ga", 0.6662, 0.1665, 0.05], ["Ga", 0.8329, 0.5, 0.0499], ["Ga", 0.9999, 0.8339, 0.0504], ["Ga", 0.0009, 0.3339, 0.0502], ["N", 0.0, 0.5, 0.0628], ["N", 0.1667, 0.8333, 0.0628], ["N", 0.0, 0.0, 0.0628], ["N", 0.1667, 0.3333, 0.0628], ["N", 0.3333, 0.6667, 0.0628], ["N", 0.3333, 0.1667, 0.0628], ["N", 0.5, 0.5, 0.0628], ["N", 0.6667, 0.8333, 0.0628], ["N", 0.5, 0.0, 0.0628], ["N", 0.6667, 0.3333, 0.0628], ["N", 0.8333, 0.6667, 0.0628], ["N", 0.8333, 0.1667, 0.0628], ["Ga", 0.0, 0.5, 0.1007], ["Ga", 0.1667, 0.8333, 0.1007], ["Ga", 0.0, 0.0, 0.1007], ["Ga", 0.1667, 0.3333, 0.1007], ["Ga", 0.3333, 0.6667, 0.1007], ["Ga", 0.3333, 0.1667, 0.1007], ["Ga", 0.5, 0.5, 0.1007], ["Ga", 0.6667, 0.8333, 0.1007], ["Ga", 0.5, 0.0, 0.1007], ["Ga", 0.6667, 0.3333, 0.1007], ["Ga", 0.8333, 0.6667, 0.1007], ["Ga", 0.8333, 0.1667, 0.1007], ["N", 0.1667, 0.6667, 0.1131], ["N", 0.3333, 1.0, 0.1131], ["N", 0.1667, 0.1667, 0.1131], ["N", 0.3333, 0.5, 0.1131], ["N", 0.5, 0.8333, 0.1131], ["N", 0.5, 0.3333, 0.1131], ["N", 0.6667, 0.6667, 0.1131], ["N", 0.8333, 1.0, 0.1131], ["N", 0.6667, 0.1667, 0.1131], ["N", 0.8333, 0.5, 0.1131], ["N", 0.0, 0.8333, 0.1131], ["N", 1.0, 0.3333, 0.1131], ["Ga", 0.1667, 0.6667, 0.151], ["Ga", 0.3333, 1.0, 0.151], ["Ga", 0.1667, 0.1667, 0.151], ["Ga", 0.3333, 0.5, 0.151], ["Ga", 0.5, 0.8333, 0.151], ["Ga", 0.5, 0.3333, 0.151], ["Ga", 0.6667, 0.6667, 0.151], ["Ga", 0.8333, 1.0, 0.151], ["Ga", 0.6667, 0.1667, 0.151], ["Ga", 0.8333, 0.5, 0.151], ["Ga", 0.0, 0.8333, 0.151], ["Ga", 1.0, 0.3333, 0.151], ["N", 0.0, 0.5, 0.1635], ["N", 0.1667, 0.8333, 0.1635], ["N", 0.0, 0.0, 0.1635], ["N", 0.1667, 0.3333, 0.1635], ["N", 0.3333, 0.6667, 0.1635], ["N", 0.3333, 0.1667, 0.1635], ["N", 0.5, 0.5, 0.1635], ["N", 0.6667, 0.8333, 0.1635], ["N", 0.5, 0.0, 0.1635], ["N", 0.6667, 0.3333, 0.1635], ["N", 0.8333, 0.6667, 0.1635], ["N", 0.8333, 0.1667, 0.1635], ["Ga", 0.0, 0.5, 0.2014], ["Ga", 0.1667, 0.8333, 0.2014], ["Ga", 0.0, 0.0, 0.2014], ["Ga", 0.1667, 0.3333, 0.2014], ["Ga", 0.3333, 0.6667, 0.2014], ["Ga", 0.3333, 0.1667, 0.2014], ["Ga", 0.5, 0.5, 0.2014], ["Ga", 0.6667, 0.8333, 0.2014], ["Ga", 0.5, 0.0, 0.2014], ["Ga", 0.6667, 0.3333, 0.2014], ["Ga", 0.8333, 0.6667, 0.2014], ["Ga", 0.8333, 0.1667, 0.2014], ["N", 0.1667, 0.6667, 0.2138], ["N", 0.3333, 1.0, 0.2138], ["N", 0.1667, 0.1667, 0.2138], ["N", 0.3333, 0.5, 0.2138], ["N", 0.5, 0.8333, 0.2138], ["N", 0.5, 0.3333, 0.2138], ["N", 0.6667, 0.6667, 0.2138], ["N", 0.8333, 1.0, 0.2138], ["N", 0.6667, 0.1667, 0.2138], ["N", 0.8333, 0.5, 0.2138], ["N", 0.0, 0.8333, 0.2138], ["N", 1.0, 0.3333, 0.2138], ["H", 0.3333, 1.0, 0.2336], ["H", 0.1667, 0.1667, 0.2336], ["H", 0.3333, 0.5, 0.2336], ["H", 0.5, 0.8333, 0.2336], ["H", 0.6667, 0.6667, 0.2336], ["H", 0.6667, 0.1667, 0.2336], ["H", 0.8333, 0.5, 0.2336], ["H", 0.0, 0.8333, 0.2336], ["H", 1.0, 0.3333, 0.2336], ["O", 0.7375, 0.0258, 0.8461], ["O", 0.5133, 0.4953, 0.9636], ["O", 0.1747, 0.8037, 0.5782], ["O", 0.1416, 0.1108, 0.6284], ["Nb", 0.7016, 0.0954, 0.9417], ["O", 0.1949, 0.5252, 0.6199], ["O", 0.6168, 0.008, 0.6244], ["O", 0.1873, 0.4441, 0.7481], ["Nb", 0.1631, 0.6811, 0.9506], ["Nb", 0.3883, 0.3015, 0.7295], ["Nb", 0.9113, 0.3587, 0.6703], ["O", 0.8493, 0.5147, 0.8948], ["O", 0.4525, 0.4575, 0.7529], ["Nb", 0.6764, 0.3275, 0.8873], ["Nb", 0.7373, 0.3689, 0.8027], ["O", 0.3735, 0.4501, 0.7023], ["O", 0.317, 0.6503, 0.5785], ["O", 0.35, 0.0994, 0.8275], ["O", 0.2012, 0.2326, 0.7254], ["O", 0.9711, 0.7963, 0.8745], ["O", 0.4705, 0.2568, 0.6997], ["O", 0.6609, 0.8163, 0.9655], ["O", 0.4116, 0.1808, 0.751], ["O", 0.9364, 0.4051, 0.8205], ["Nb", 0.1423, 0.6474, 0.5978], ["O", 0.9738, 0.554, 0.6712], ["O", 0.1434, 0.0012, 0.921], ["O", 0.0247, 0.227, 0.8447], ["O", 0.7676, 0.9904, 0.9258], ["O", 0.841, 0.1982, 0.9656], ["O", 0.8444, 0.7065, 0.9652], ["O", 0.6041, 0.4083, 0.914], ["Nb", 0.4599, 0.8583, 0.6423], ["O", 0.2249, 0.9455, 0.7781], ["O", 0.0526, 0.3326, 0.6863], ["O", 0.1921, 0.35, 0.5816], ["O", 0.4758, 0.1781, 0.8858], ["O", 0.9939, 0.0094, 0.963], ["O", 0.7931, 0.7887, 0.5688], ["Nb", 0.601, 0.9716, 0.818], ["O", 0.872, 0.2991, 0.6385], ["O", 0.3808, 0.389, 0.6192], ["Nb", 0.1496, 0.1719, 0.9413], ["Nb", 0.0272, 0.6088, 0.821], ["O", 0.5807, 0.2619, 0.6228], ["O", 0.3331, 0.2616, 0.9195], ["O", 0.1358, 0.8179, 0.8271], ["O", 0.4773, 0.0465, 0.6612], ["O", 0.7419, 0.2548, 0.6889], ["O", 0.1658, 0.3104, 0.9644], ["O", 0.7839, 0.3789, 0.7709], ["Sr", 0.9206, 0.9899, 0.8859], ["O", 0.4261, 0.8749, 0.8384], ["O", 0.5387, 0.0059, 0.9627], ["Nb", 0.8191, 0.8405, 0.9473], ["O", 0.012, 0.5281, 0.9649], ["O", 0.2545, 0.2145, 0.791], ["O", 0.1917, 0.1258, 0.87], ["Nb", 0.3286, 0.7985, 0.7057], ["O", 0.4611, 0.9723, 0.7896], ["Nb", 0.203, 0.4123, 0.712], ["Nb", 0.2965, 0.8248, 0.775], ["O", 0.6327, 0.3179, 0.9646], ["O", 0.4931, 0.5153, 0.5785], ["O", 0.9916, 0.8256, 0.6561], ["O", 0.4011, 0.7166, 0.765], ["O", 0.6963, 0.562, 0.6163], ["O", 0.5107, 0.044, 0.5791], ["Nb", 0.5608, 0.4033, 0.6045], ["O", 0.6844, 0.2002, 0.9159], ["O", 0.3143, 0.6718, 0.9637], ["O", 0.6715, 0.363, 0.8533], ["O", 0.1395, 0.6933, 0.9148], ["O", 0.2621, 0.8114, 0.7383], ["O", 0.2451, 0.6046, 0.7046], ["Nb", 0.3626, 0.1416, 0.7887], ["O", 0.0395, 0.0336, 0.5798], ["O", 0.0135, 0.5109, 0.5775], ["O", 0.0132, 0.6638, 0.6208], ["O", 0.8323, 0.2799, 0.8746], ["Nb", 0.2958, 0.9328, 0.845], ["O", 0.6541, 0.3454, 0.5782], ["Nb", 0.3542, 0.5373, 0.6053], ["O", 0.6397, 0.8656, 0.8001], ["Nb", 0.2825, 0.0977, 0.8961], ["O", 0.8564, 0.5801, 0.8107], ["O", 0.1736, 0.8349, 0.9661], ["O", 0.8105, 0.7852, 0.915], ["Nb", 0.5077, 0.3495, 0.9455], ["O", 0.0547, 0.1899, 0.9157], ["Nb", 0.081, 0.7339, 0.6554], ["Sr", 0.2611, 0.2951, 0.8354], ["O", 0.3389, 0.1899, 0.964], ["O", 0.4935, 0.9917, 0.7129], ["Nb", 0.1893, 0.1834, 0.5976], ["O", 0.7987, 0.1882, 0.5804], ["O", 0.348, 0.1918, 0.5809], ["O", 0.2583, 0.9146, 0.8799], ["O", 0.1608, 0.6603, 0.7927], ["Nb", 0.8635, 0.228, 0.8436], ["Nb", 0.0111, 0.6715, 0.8867], ["Nb", 0.5436, 0.1405, 0.6909], ["O", 0.714, 0.1804, 0.8126], ["Nb", 0.6483, 0.1599, 0.6012], ["O", 0.4616, 0.8067, 0.6758], ["Nb", 0.3473, 0.532, 0.7708], ["Sr", 0.8969, 0.8205, 0.6113], ["O", 0.5428, 0.3014, 0.7982], ["O", 0.3182, 0.4924, 0.8041], ["O", 0.2727, 0.8002, 0.6333], ["O", 0.068, 0.6069, 0.8569], ["O", 0.4727, 0.7084, 0.6242], ["O", 0.2158, 0.8292, 0.6843]]}, "structure_after_r2scan": {"lattice_angstrom": [[9.567, 5.524, 0.0], [-9.567, 5.524, 0.0], [0.0, 0.0, 51.583]], "sites_fractional": [["Ga", 0.9987, 0.5014, 0.5417], ["Ga", 0.169, 0.8307, 0.5437], ["Ga", 0.0012, 0.9998, 0.5445], ["Ga", 0.1672, 0.3339, 0.5448], ["Ga", 0.3353, 0.6663, 0.5435], ["Ga", 0.337, 0.1675, 0.544], ["Ga", 0.4957, 0.4979, 0.5433], ["Ga", 0.6824, 0.8243, 0.5451], ["Ga", 0.504, 0.003, 0.5452], ["Ga", 0.6666, 0.3407, 0.542], ["Ga", 0.8252, 0.6774, 0.5437], ["Ga", 0.8299, 0.1688, 0.546], ["N", 0.1697, 0.6663, 0.5304], ["N", 0.336, 0.9992, 0.5323], ["N", 0.1691, 0.1682, 0.5318], ["N", 0.3297, 0.4986, 0.5312], ["N", 0.5098, 0.8351, 0.5345], ["N", 0.4966, 0.333, 0.5305], ["N", 0.6562, 0.6567, 0.5285], ["N", 0.8351, 0.004, 0.5329], ["N", 0.6673, 0.1713, 0.5318], ["N", 0.8351, 0.51, 0.5316], ["N", 0.0037, 0.8349, 0.5318], ["N", 0.9982, 0.3311, 0.5325], ["Ga", 0.1675, 0.667, 0.4931], ["Ga", 0.3338, 0.0002, 0.494], ["Ga", 0.1673, 0.1672, 0.4941], ["Ga", 0.3329, 0.4994, 0.4936], ["Ga", 0.5021, 0.8337, 0.4948], ["Ga", 0.499, 0.3336, 0.4932], ["Ga", 0.6651, 0.6652, 0.4923], ["Ga", 0.8336, 0.0009, 0.4944], ["Ga", 0.667, 0.167, 0.4939], ["Ga", 0.8334, 0.5022, 0.4936], ["Ga", 0.0007, 0.8336, 0.4938], ["Ga", 0.9999, 0.332, 0.494], ["N", 0.0, 0.5, 0.4812], ["N", 0.1667, 0.8333, 0.4812], ["N", 0.0, 0.0, 0.4812], ["N", 0.1667, 0.3333, 0.4812], ["N", 0.3333, 0.6667, 0.4812], ["N", 0.3333, 0.1667, 0.4812], ["N", 0.5, 0.5, 0.4812], ["N", 0.6667, 0.8333, 0.4812], ["N", 0.5, 0.0, 0.4812], ["N", 0.6667, 0.3333, 0.4812], ["N", 0.8333, 0.6667, 0.4812], ["N", 0.8333, 0.1667, 0.4812], ["Ga", 0.0, 0.5, 0.4432], ["Ga", 0.1667, 0.8333, 0.4432], ["Ga", 0.0, 0.0, 0.4432], ["Ga", 0.1667, 0.3333, 0.4432], ["Ga", 0.3333, 0.6667, 0.4432], ["Ga", 0.3333, 0.1667, 0.4432], ["Ga", 0.5, 0.5, 0.4432], ["Ga", 0.6667, 0.8333, 0.4432], ["Ga", 0.5, 0.0, 0.4432], ["Ga", 0.6667, 0.3333, 0.4432], ["Ga", 0.8333, 0.6667, 0.4432], ["Ga", 0.8333, 0.1667, 0.4432], ["N", 0.1667, 0.6667, 0.4308], ["N", 0.3333, 1.0, 0.4308], ["N", 0.1667, 0.1667, 0.4308], ["N", 0.3333, 0.5, 0.4308], ["N", 0.5, 0.8333, 0.4308], ["N", 0.5, 0.3333, 0.4308], ["N", 0.6667, 0.6667, 0.4308], ["N", 0.8333, 1.0, 0.4308], ["N", 0.6667, 0.1667, 0.4308], ["N", 0.8333, 0.5, 0.4308], ["N", 0.0, 0.8333, 0.4308], ["N", 1.0, 0.3333, 0.4308], ["Ga", 0.1667, 0.6667, 0.3929], ["Ga", 0.3333, 1.0, 0.3929], ["Ga", 0.1667, 0.1667, 0.3929], ["Ga", 0.3333, 0.5, 0.3929], ["Ga", 0.5, 0.8333, 0.3929], ["Ga", 0.5, 0.3333, 0.3929], ["Ga", 0.6667, 0.6667, 0.3929], ["Ga", 0.8333, 1.0, 0.3929], ["Ga", 0.6667, 0.1667, 0.3929], ["Ga", 0.8333, 0.5, 0.3929], ["Ga", 0.0, 0.8333, 0.3929], ["Ga", 1.0, 0.3333, 0.3929], ["N", 0.0, 0.5, 0.3805], ["N", 0.1667, 0.8333, 0.3805], ["N", 0.0, 0.0, 0.3805], ["N", 0.1667, 0.3333, 0.3805], ["N", 0.3333, 0.6667, 0.3805], ["N", 0.3333, 0.1667, 0.3805], ["N", 0.5, 0.5, 0.3805], ["N", 0.6667, 0.8333, 0.3805], ["N", 0.5, 0.0, 0.3805], ["N", 0.6667, 0.3333, 0.3805], ["N", 0.8333, 0.6667, 0.3805], ["N", 0.8333, 0.1667, 0.3805], ["Ga", 0.0, 0.5, 0.3425], ["Ga", 0.1667, 0.8333, 0.3425], ["Ga", 0.0, 0.0, 0.3425], ["Ga", 0.1667, 0.3333, 0.3425], ["Ga", 0.3333, 0.6667, 0.3425], ["Ga", 0.3333, 0.1667, 0.3425], ["Ga", 0.5, 0.5, 0.3425], ["Ga", 0.6667, 0.8333, 0.3425], ["Ga", 0.5, 0.0, 0.3425], ["Ga", 0.6667, 0.3333, 0.3425], ["Ga", 0.8333, 0.6667, 0.3425], ["Ga", 0.8333, 0.1667, 0.3425], ["N", 0.1667, 0.6667, 0.3301], ["N", 0.3333, 1.0, 0.3301], ["N", 0.1667, 0.1667, 0.3301], ["N", 0.3333, 0.5, 0.3301], ["N", 0.5, 0.8333, 0.3301], ["N", 0.5, 0.3333, 0.3301], ["N", 0.6667, 0.6667, 0.3301], ["N", 0.8333, 1.0, 0.3301], ["N", 0.6667, 0.1667, 0.3301], ["N", 0.8333, 0.5, 0.3301], ["N", 0.0, 0.8333, 0.3301], ["N", 1.0, 0.3333, 0.3301], ["H", 0.3333, 1.0, 0.3104], ["H", 0.1667, 0.1667, 0.3104], ["H", 0.3333, 0.5, 0.3104], ["H", 0.5, 0.8333, 0.3104], ["H", 0.6667, 0.6667, 0.3104], ["H", 0.6667, 0.1667, 0.3104], ["H", 0.8333, 0.5, 0.3104], ["H", 0.0, 0.8333, 0.3104], ["H", 1.0, 0.3333, 0.3104], ["Ga", 0.9969, 0.4986, 0.0007], ["Ga", 0.1659, 0.8338, 0.0013], ["Ga", 0.0001, 0.9996, 0.0006], ["Ga", 0.1673, 0.3311, 0.9995], ["Ga", 0.3301, 0.6654, 0.998], ["Ga", 0.3345, 0.1663, 0.0004], ["Ga", 0.5007, 0.4991, 0.9996], ["Ga", 0.6663, 0.8317, 0.9999], ["Ga", 0.5035, 0.9976, 0.9981], ["Ga", 0.6632, 0.329, 0.0015], ["Ga", 0.8306, 0.6665, 0.0008], ["Ga", 0.8342, 0.1665, 0.0002], ["N", 0.1655, 0.6655, 0.0128], ["N", 0.3373, 0.9995, 0.0115], ["N", 0.1663, 0.164, 0.0127], ["N", 0.3332, 0.5004, 0.011], ["N", 0.4976, 0.8291, 0.0116], ["N", 0.4982, 0.3333, 0.0134], ["N", 0.6638, 0.6652, 0.0128], ["N", 0.8341, 0.9999, 0.0126], ["N", 0.6668, 0.1635, 0.0126], ["N", 0.8302, 0.499, 0.0124], ["N", 0.9992, 0.8334, 0.0129], ["N", 0.001, 0.3334, 0.0119], ["Ga", 0.1672, 0.6665, 0.0503], ["Ga", 0.3349, 0.0003, 0.0498], ["Ga", 0.1667, 0.1663, 0.0503], ["Ga", 0.3336, 0.5006, 0.0495], ["Ga", 0.4992, 0.8325, 0.0496], ["Ga", 0.4995, 0.3337, 0.0506], ["Ga", 0.6658, 0.6664, 0.0503], ["Ga", 0.8334, 1.0, 0.0502], ["Ga", 0.6663, 0.1655, 0.0502], ["Ga", 0.8329, 0.5001, 0.0503], ["Ga", 0.9999, 0.8336, 0.0505], ["Ga", 0.0002, 0.3332, 0.05], ["N", 0.0, 0.5, 0.0628], ["N", 0.1667, 0.8333, 0.0628], ["N", 0.0, 0.0, 0.0628], ["N", 0.1667, 0.3333, 0.0628], ["N", 0.3333, 0.6667, 0.0628], ["N", 0.3333, 0.1667, 0.0628], ["N", 0.5, 0.5, 0.0628], ["N", 0.6667, 0.8333, 0.0628], ["N", 0.5, 0.0, 0.0628], ["N", 0.6667, 0.3333, 0.0628], ["N", 0.8333, 0.6667, 0.0628], ["N", 0.8333, 0.1667, 0.0628], ["Ga", 0.0, 0.5, 0.1007], ["Ga", 0.1667, 0.8333, 0.1007], ["Ga", 0.0, 0.0, 0.1007], ["Ga", 0.1667, 0.3333, 0.1007], ["Ga", 0.3333, 0.6667, 0.1007], ["Ga", 0.3333, 0.1667, 0.1007], ["Ga", 0.5, 0.5, 0.1007], ["Ga", 0.6667, 0.8333, 0.1007], ["Ga", 0.5, 0.0, 0.1007], ["Ga", 0.6667, 0.3333, 0.1007], ["Ga", 0.8333, 0.6667, 0.1007], ["Ga", 0.8333, 0.1667, 0.1007], ["N", 0.1667, 0.6667, 0.1131], ["N", 0.3333, 1.0, 0.1131], ["N", 0.1667, 0.1667, 0.1131], ["N", 0.3333, 0.5, 0.1131], ["N", 0.5, 0.8333, 0.1131], ["N", 0.5, 0.3333, 0.1131], ["N", 0.6667, 0.6667, 0.1131], ["N", 0.8333, 1.0, 0.1131], ["N", 0.6667, 0.1667, 0.1131], ["N", 0.8333, 0.5, 0.1131], ["N", 0.0, 0.8333, 0.1131], ["N", 1.0, 0.3333, 0.1131], ["Ga", 0.1667, 0.6667, 0.151], ["Ga", 0.3333, 1.0, 0.151], ["Ga", 0.1667, 0.1667, 0.151], ["Ga", 0.3333, 0.5, 0.151], ["Ga", 0.5, 0.8333, 0.151], ["Ga", 0.5, 0.3333, 0.151], ["Ga", 0.6667, 0.6667, 0.151], ["Ga", 0.8333, 1.0, 0.151], ["Ga", 0.6667, 0.1667, 0.151], ["Ga", 0.8333, 0.5, 0.151], ["Ga", 0.0, 0.8333, 0.151], ["Ga", 1.0, 0.3333, 0.151], ["N", 0.0, 0.5, 0.1635], ["N", 0.1667, 0.8333, 0.1635], ["N", 0.0, 0.0, 0.1635], ["N", 0.1667, 0.3333, 0.1635], ["N", 0.3333, 0.6667, 0.1635], ["N", 0.3333, 0.1667, 0.1635], ["N", 0.5, 0.5, 0.1635], ["N", 0.6667, 0.8333, 0.1635], ["N", 0.5, 0.0, 0.1635], ["N", 0.6667, 0.3333, 0.1635], ["N", 0.8333, 0.6667, 0.1635], ["N", 0.8333, 0.1667, 0.1635], ["Ga", 0.0, 0.5, 0.2014], ["Ga", 0.1667, 0.8333, 0.2014], ["Ga", 0.0, 0.0, 0.2014], ["Ga", 0.1667, 0.3333, 0.2014], ["Ga", 0.3333, 0.6667, 0.2014], ["Ga", 0.3333, 0.1667, 0.2014], ["Ga", 0.5, 0.5, 0.2014], ["Ga", 0.6667, 0.8333, 0.2014], ["Ga", 0.5, 0.0, 0.2014], ["Ga", 0.6667, 0.3333, 0.2014], ["Ga", 0.8333, 0.6667, 0.2014], ["Ga", 0.8333, 0.1667, 0.2014], ["N", 0.1667, 0.6667, 0.2138], ["N", 0.3333, 1.0, 0.2138], ["N", 0.1667, 0.1667, 0.2138], ["N", 0.3333, 0.5, 0.2138], ["N", 0.5, 0.8333, 0.2138], ["N", 0.5, 0.3333, 0.2138], ["N", 0.6667, 0.6667, 0.2138], ["N", 0.8333, 1.0, 0.2138], ["N", 0.6667, 0.1667, 0.2138], ["N", 0.8333, 0.5, 0.2138], ["N", 0.0, 0.8333, 0.2138], ["N", 1.0, 0.3333, 0.2138], ["H", 0.3333, 1.0, 0.2336], ["H", 0.1667, 0.1667, 0.2336], ["H", 0.3333, 0.5, 0.2336], ["H", 0.5, 0.8333, 0.2336], ["H", 0.6667, 0.6667, 0.2336], ["H", 0.6667, 0.1667, 0.2336], ["H", 0.8333, 0.5, 0.2336], ["H", 0.0, 0.8333, 0.2336], ["H", 1.0, 0.3333, 0.2336], ["O", 0.7313, 0.0186, 0.8562], ["O", 0.5152, 0.4874, 0.9637], ["O", 0.176, 0.7972, 0.5788], ["O", 0.1378, 0.0805, 0.6276], ["Nb", 0.6923, 0.038, 0.9424], ["O", 0.1773, 0.5035, 0.6186], ["O", 0.609, 0.9678, 0.6267], ["O", 0.1727, 0.4174, 0.7477], ["Nb", 0.1396, 0.6677, 0.9487], ["Nb", 0.3765, 0.282, 0.7277], ["Nb", 0.8873, 0.3174, 0.6687], ["O", 0.8002, 0.4985, 0.887], ["O", 0.4408, 0.4383, 0.7513], ["Nb", 0.6821, 0.2876, 0.8901], ["Nb", 0.7405, 0.3258, 0.8038], ["O", 0.3525, 0.4228, 0.701], ["O", 0.3123, 0.641, 0.5794], ["O", 0.3301, 0.0786, 0.8258], ["O", 0.1877, 0.2075, 0.7257], ["O", 0.9414, 0.7877, 0.8653], ["O", 0.4516, 0.2314, 0.6973], ["O", 0.6923, 0.8511, 0.9646], ["O", 0.4097, 0.1685, 0.7491], ["O", 0.9428, 0.3794, 0.8238], ["Nb", 0.1364, 0.6371, 0.5981], ["O", 0.9504, 0.5112, 0.6683], ["O", 0.1601, 0.0027, 0.9218], ["O", 0.0065, 0.1998, 0.8486], ["O", 0.7708, 0.9415, 0.9217], ["O", 0.8298, 0.1587, 0.9643], ["O", 0.8265, 0.7003, 0.966], ["O", 0.6099, 0.3674, 0.917], ["Nb", 0.4423, 0.8235, 0.6446], ["O", 0.2431, 0.9289, 0.777], ["O", 0.0274, 0.2978, 0.6862], ["O", 0.1866, 0.3348, 0.5814], ["O", 0.4781, 0.1596, 0.8853], ["O", 0.0005, 0.9971, 0.9631], ["O", 0.7881, 0.7797, 0.57], ["Nb", 0.604, 0.9452, 0.826], ["O", 0.8396, 0.2425, 0.6375], ["O", 0.3655, 0.3644, 0.6187], ["Nb", 0.1574, 0.1703, 0.9406], ["Nb", 0.0144, 0.5773, 0.8245], ["O", 0.5918, 0.2474, 0.6197], ["O", 0.3375, 0.2636, 0.9197], ["O", 0.1727, 0.7856, 0.8229], ["O", 0.4558, 0.0164, 0.6597], ["O", 0.7207, 0.2233, 0.688], ["O", 0.1651, 0.3006, 0.9648], ["O", 0.8028, 0.3435, 0.7731], ["Sr", 0.9257, 0.9911, 0.8816], ["O", 0.4468, 0.8847, 0.8507], ["O", 0.5334, 0.9844, 0.9631], ["Nb", 0.8445, 0.8429, 0.9448], ["O", 0.9948, 0.5172, 0.965], ["O", 0.2503, 0.1978, 0.7877], ["O", 0.1963, 0.1393, 0.8717], ["Nb", 0.3024, 0.7674, 0.7085], ["O", 0.4411, 0.9038, 0.8006], ["Nb", 0.1817, 0.3823, 0.7115], ["Nb", 0.2829, 0.78, 0.7812], ["O", 0.6301, 0.3044, 0.9667], ["O", 0.4845, 0.508, 0.5792], ["O", 0.9651, 0.7886, 0.6586], ["O", 0.3981, 0.6935, 0.7678], ["O", 0.6826, 0.5503, 0.6191], ["O", 0.5196, 0.0326, 0.5811], ["Nb", 0.5612, 0.395, 0.604], ["O", 0.6692, 0.1453, 0.917], ["O", 0.2946, 0.6621, 0.9623], ["O", 0.6901, 0.2774, 0.8531], ["O", 0.0927, 0.6751, 0.9139], ["O", 0.2503, 0.7669, 0.7418], ["O", 0.2243, 0.573, 0.7044], ["Nb", 0.3572, 0.1224, 0.7869], ["O", 0.0411, 0.0274, 0.5796], ["O", 0.0049, 0.5052, 0.5775], ["O", 0.0066, 0.6566, 0.6206], ["O", 0.8617, 0.28, 0.8844], ["Nb", 0.3022, 0.9211, 0.8447], ["O", 0.659, 0.3823, 0.5759], ["Nb", 0.34, 0.5139, 0.6049], ["O", 0.6394, 0.8202, 0.8148], ["Nb", 0.2881, 0.0985, 0.8954], ["O", 0.8381, 0.5339, 0.8137], ["O", 0.1525, 0.8193, 0.9656], ["O", 0.8843, 0.7694, 0.915], ["Nb", 0.5069, 0.3343, 0.9472], ["O", 0.0453, 0.1716, 0.9169], ["Nb", 0.059, 0.7021, 0.6568], ["Sr", 0.2306, 0.2648, 0.8322], ["O", 0.339, 0.1787, 0.9648], ["O", 0.463, 0.9683, 0.7126], ["Nb", 0.1935, 0.1708, 0.5982], ["O", 0.7998, 0.1713, 0.582], ["O", 0.3494, 0.1801, 0.5804], ["O", 0.2296, 0.9106, 0.8771], ["O", 0.1422, 0.6058, 0.7926], ["Nb", 0.8521, 0.2179, 0.8508], ["Nb", 0.9518, 0.6753, 0.8888], ["Nb", 0.5203, 0.1116, 0.6894], ["O", 0.7249, 0.1401, 0.8139], ["Nb", 0.655, 0.1273, 0.6057], ["O", 0.4442, 0.7807, 0.6783], ["Nb", 0.3337, 0.5048, 0.7704], ["Sr", 0.8976, 0.8152, 0.6123], ["O", 0.5467, 0.2584, 0.7969], ["O", 0.3138, 0.4656, 0.8037], ["O", 0.2556, 0.7669, 0.6361], ["O", 0.037, 0.6033, 0.8592], ["O", 0.4515, 0.6733, 0.6271], ["O", 0.1824, 0.7912, 0.6873]]}, "definitions": "The barrier for holes is the channel's valence edge less the insulator's, and that for electrons is the insulator's conduction edge less the channel's. By our own rule, the glass's valence edge passes over one filled level for every 20 anions, which in oxides usually puts it 0.2 to 0.7 eV under the highest, and with nitrogen can put it further. Its conduction edge passes over up to as many empty levels that are spread over fewer than ten atoms.", "run_times": ["r²SCAN and HSE06 on the channel's crystal (4 atoms): 11 s on 16 vCPUs (Intel Xeon).", "melt, quench and vibrations of the glass with PET-MAD, 6 runs (97 atoms): 1,861 to 2,448 s each on 4 vCPUs (AMD EPYC).", "r²SCAN relaxation of the glass in the DFT code, 6 runs (97 atoms): 264 to 1,268 s each on 16 vCPUs (AMD EPYC, Intel Xeon).", "levels of the glass in the DFT code, once with HSE06 and twice with dielectric-dependent PBE0, 6 runs (97 atoms): 247 to 549 s each on 16 vCPUs (AMD EPYC).", "melt and quench of the insulator on the channel with PET-MAD, 10 runs (281 atoms): 1,310 to 5,133 s each on 16 vCPUs (AMD EPYC).", "r²SCAN relaxation of the stack in the DFT code, 10 runs (371 atoms): 496 to 934 s each on 16 vCPUs (AMD EPYC, Intel Xeon)."]}